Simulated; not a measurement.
{"formula": "FrLu3F10", "space_group": "P3m1", "property": "electric field gradients and quadrupole couplings", "method": {"name": "r²SCAN", "program": "dft", "known_error": "In our tests on 74 crystals, 83 quadrupole couplings of various elements lay typically 10% from the measured ones, and within 25% four times in five, though small ones can be far off."}, "notes": ["The gradients are for atoms at rest. Vzz is the tensor's principal value of largest size. A coupling is the size of eQVzz/h, for the isotope's tabulated quadrupole moment Q (Stone, IAEA, INDC(NDS)-0833, 2021). A site's number counts its element's sites in the structure's order.", "Spin–orbit coupling is left out, which can move the gradients at and beside Lu. In our tests it moved some heavy elements' by next to nothing, and Bi's in Bi₂Se₃ by over half.", "We haven't compared a gradient at Fr with measurement, so the known error doesn't cover it.", "The remaining notes are on the crystal's structure and ground state.", "Nearly all the compounds of Fr from which the hull is built are copies of like elements' compounds, so a missing competing phase is likelier than usual.", "r²SCAN puts Lu's filled 4f levels above fluorine's 2p band, so a fluoride's gap can be too narrow in r²SCAN. In our tests two Lu fluorides' gaps lay 1.2 to 1.3 eV under those with Y in place of Lu, against 0.2 to 0.3 in HSE06.", "The gap of a halide in r²SCAN is typically 25 to 35% too narrow, by our tests.", "With spin–orbit coupling a gap in r²SCAN is usually too narrow, so it needn't be nearer the real one than the gap without."], "values": {"sites": {"Fr": {"Vzz_1e21_V_per_m2": -7.12, "asymmetry": 0.0}, "Lu": {"Vzz_1e21_V_per_m2": -2.25, "asymmetry": 0.57, "Vzz_axis": "at 46° to its shortest bond (to F)", "isotope": "175Lu", "quadrupole_coupling_size_MHz": 189, "highest_NQR_line_MHz": 39.2}, "F1": {"Vzz_1e21_V_per_m2": -1.53, "asymmetry": 0.0}, "F2": {"Vzz_1e21_V_per_m2": 3.04, "asymmetry": 0.34}, "F3": {"Vzz_1e21_V_per_m2": 4.64, "asymmetry": 0.27}, "F4": {"Vzz_1e21_V_per_m2": 4.94, "asymmetry": 0.34}}}, "structure": {"cell": {"a": 7.965, "c": 4.287}, "sites": [["Fr", "1a", 0, 0, 0], ["Lu", "3d", 0.49, 0.51, 0.4514], ["F", "1b", "1/3", "2/3", 0.312], ["F", "3d", 0.1696, 0.8304, 0.5191], ["F", "3d", 0.4981, 0.5019, 0.9505], ["F", "3d", 0.7853, 0.2147, 0.4356]], "relaxed_in": "r²SCAN", "starting_structure": "a guess, made by putting other elements into another crystal's structure, with its cell estimated from like compounds, by learned potentials and a fit to DFT's volumes"}, "ground_state": {"method": "r²SCAN", "program": "dft", "energy_above_hull_meV_per_atom": 0, "magnetic_order": "none"}, "run_times": {"this_property": ["r²SCAN single point with electric field gradients (14 atoms, 243 k-points): 65 s on 4 vCPUs (Intel Xeon)."]}}